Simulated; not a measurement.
{"formula": "YbBr3", "space_group": "R-3", "property": "band gap", "method": {"name": "HSE06, without phonons or spin–orbit coupling", "program": "dft", "known_error": "We have no test on such magnets, and in our tests on 44 magnetic insulators of 3d metals HSE06 missed the measured gap by 0.7 eV on average."}, "notes": ["HSE06 with spin–orbit coupling isn't set up here for magnets.", "Spin–orbit coupling, which is left out, splits a partly filled f shell, and may change this gap markedly.", "Coordinates of k are in the reciprocal axes of the conventional cell.", "The remaining notes are on the crystal's structure and ground state.", "r²SCAN binds trivalent Yb too weakly, by about 0.6 eV for each Yb atom beyond its usual error, and divalent YbCl₂ by 0.4, in our tests against measurement. It also puts Yb's filled 4f levels too high, which narrows the gap of a compound of divalent Yb or closes it.", "The ground state's two gaps alone don't show whether spin–orbit coupling has inverted the bands.", "r²SCAN+rVV10 can choose the wrong magnetic order, or give one to a crystal that really has none."], "caution": "The crystal's structure or ground state is in some doubt; see the notes after the results.", "values": {"band_gap_eV": 2.48, "gap_type": "indirect", "valence_top_at": "Γ", "conduction_bottom_at": "zone-boundary point k = (0, 0, 1.5)", "least_direct_gap_eV": 2.53, "least_direct_gap_at": "Γ", "band_gap_with_spin_orbit_eV": null, "sizes_of_the_largest_moments_within_atomic_spheres_μB": {"Yb": 0.97}}, "structure": {"cell": {"a": 6.995, "c": 18.48}, "sites": [["Yb", "6c", 0, 0, 0.1666], ["Br", "18f", -0.0004, 0.344, 0.583]], "relaxed_in": "r²SCAN+rVV10", "starting_structure": "a calculated one from the Alexandria database"}, "ground_state": {"method": "r²SCAN+rVV10", "program": "dft", "energy_above_hull_meV_per_atom": 0, "band_gap_eV": 0.27, "band_gap_with_spin_orbit_eV": 0.17, "magnetic_order": "antiferromagnetic", "kind_of_order_is_decided_in_this_method": false}, "notes_on_the_results": {"notes": ["The remaining notes are on the crystal's structure and ground state.", "The magnetic order is undecided, since the states that were compared may fill their orbitals differently."]}, "run_times": {"this_property": ["HSE06 single point with band energies, 3 runs (8 atoms, 3×3×3 k-mesh, spin-polarised): from 2.8 min to 3.8 min (both of those: bands at 3 k-points) on 16 vCPUs (Intel Xeon), summing to 10 min."]}}